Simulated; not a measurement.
{"formula": "Ca6GaN5", "space_group": "P6_3/mcm", "property": "point defect", "of": {"defect": "interstitial H"}, "method": {"name": "DD-RSH-CAM supercell at one k-point, with the atoms held where r²SCAN left them after a search in PBEsol, and corrected for its size", "program": "VASP 6.6.1, with our DFT code for the band gap and the permittivities, and pydefect 0.10.1 for the correction", "known_error": "Hydrogen's levels were 0.13 eV from measured ones on average in eight semiconductors."}, "notes": ["Charges from +1 to −1 were calculated, in a supercell of 72 atoms whose images lie 10.9 Å apart. There, at one mean-value k-point, away from Γ, VASP relaxed 13 defect structures with PBEsol, and then, with r²SCAN, the best at each charge that the defect held. A relaxation stops, often at its first step in the second functional, once it is predicted to gain under 4 meV more in the first or 8 meV in the second, and that gain is counted. One that runs out of steps may have up to 50 meV left. The size correction (after Kumagai and Oba) uses a static permittivity of 13.4 to 14.7 by axis.", "Only its likeliest places were calculated, so a lower one may have been missed. Only the nearest neighbours are listed, so longer bonds may be left out.", "A shallow level's depth isn't the hybrid's own, since the model takes its mass and permittivity from the study in r²SCAN."], "values": {"host_band_gap_eV": 2.1, "stable_charges": [1, 0], "transition_levels": [{"charges": "+1/0", "above_valence_band_eV": 2.07, "below_conduction_band_eV": 0.03, "kind": "shallow donor"}]}, "structure": {"cell": {"a": 6.287, "c": 12.131}, "sites": [["Ca", "12k", 0.4099, 0, 0.1228], ["Ga", "2a", 0, 0, 0.25], ["N", "4d", "1/3", "2/3", 0], ["N", "6g", 0.7036, 0, 0.25]], "relaxed_in": "r²SCAN", "starting_structure": "a calculated one from the Materials Project"}, "ground_state": {"method": "r²SCAN", "program": "our DFT code", "energy_above_hull_meV_per_atom": 0, "magnetic_order": "none"}, "notes_on_the_results": {"notes": ["VASP then ran DD-RSH-CAM on three of the defect's structures and on the perfect cell, with the atoms held. Those are the states that were stable in r²SCAN or might become so, and the hybrid hasn't tested any other charge. The valence-band top is the perfect cell's highest level, moved by r²SCAN's step from its k-point to the true top, and the gap of 2.1 eV is DD-RSH-CAM's by our DFT code. DD-RSH-CAM's share of exact exchange falls from 100% at short range to 20% at long range, which is the inverse of the crystal's electronic permittivity, and is half way between at 0.4 Å.", "As the Fermi level rises through the gap, the defect's charge goes from +1 to 0. (+1/0) is shallow: no deeper state of its electron was found, and a hydrogen-like model with a calculated band mass of 0.39 free-electron masses binds it by roughly 0.026 eV. No negative state was found to be stable in the gap (though the crossing (+1/−1) lies only 0.02 eV inside the conduction band).", "Counting from the valence-band top, the study from r²SCAN's energies, in HSE06's gap of 1.6 eV, has (+1/−1) at 1.58 eV. That puts (+1/−1) 0.05 eV below HSE06's conduction-band bottom.", "At a charge of +1, it has 1 N at 1.02 Å.", "The remaining notes are on the crystal's structure and ground state.", "At its size, the gap in r²SCAN is typically 20 to 40% too narrow, by our tests, and can be under half the real one."]}, "run_times": {"this_property": ["Our DFT code, r²SCAN DFPT permittivity and Born charges with their ground state (24 atoms, 75 k-points, further k-points of its own for the field's response): 40 s on 16 vCPUs (AMD EPYC).", "Our DFT code, RPA@r²SCAN dielectric matrix at one q-point with its ground state (24 atoms, 4 k-points, 1,732 empty bands, 150 eV screening cutoff): 57 s on 16 vCPUs (AMD EPYC).", "Our DFT code, DD-RSH-CAM single point (24 atoms, 75 k-points): 1.9 min on 16 vCPUs (AMD EPYC).", "Our DFT code, DD-RSH-CAM's screened stand-in single point with band energies (24 atoms, 75 k-points, bands at 1 k-point): 2.5 min on 16 vCPUs (AMD EPYC).", "Our DFT code, r²SCAN single point (24 atoms, 32 k-points): 11 s on 4 vCPUs (AMD EPYC).", "Our DFT code, HSE06 single point with band energies (24 atoms, 75 k-points, bands at 1 k-point): 2.5 min on 16 vCPUs (AMD EPYC).", "Our DFT code, r²SCAN single point with band energies (24 atoms, 75 k-points, bands at 4 k-points): 15 s on 4 vCPUs (AMD EPYC).", "Our DFT code, r²SCAN DFPT Γ-point phonons, permittivity and Born charges with their ground state (24 atoms, 75 k-points, further k-points of its own for the field's response): 82 s on 16 vCPUs (AMD EPYC).", "pydefect, finite-size charge corrections, 15 runs: 2 to 3 s each on 4 vCPUs (AMD EPYC), summing to 37 s.", "Its runs, timed or not, include those on the perfect crystal, and the semilocal search for the defect's structures."]}}